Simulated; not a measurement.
{"formula": "BaTeO4", "space_group": "I4_1/a", "property": "effective masses", "method": {"name": "r²SCAN without spin–orbit coupling or phonons, as the bare bands' conductivity masses, averaged over each edge's carriers at 300 K", "program": "The DFT code and BoltzTraP2 26.3.1", "known_error": "We have no test on bands as narrow as its holes', whose masses depend strongly on the functional, and whose real carriers often hop as small polarons, while in our tests the electrons' masses of 12 semiconductors were 8% off HSE06's."}, "notes": ["A carrier's mass is the harmonic mean over directions.", "The distance to the next band is the least at one k-point, among the states within 0.1 eV of the edge.", "The remaining notes are on the crystal's structure and ground state.", "The gap in r²SCAN is typically 20 to 30% too narrow, by our tests."], "structure": {"origin_choice": 2, "cell": {"a": 5.698, "c": 12.598}, "sites": [["Ba", "4a", 0, 0.25, 0.125], ["Te", "4b", 0, 0.25, 0.625], ["O", "16f", 0.1354, 0.0192, 0.7044]], "relaxed_in": "r²SCAN", "starting_structure": "a calculated one from the Open Quantum Materials Database"}, "values": {"electron_mass_mₑ": 0.55, "electron_masses_by_direction_mₑ": {"in the ab plane": 0.57, "along c": 0.52}, "electron_density_of_states_mass_mₑ": 0.54, "effective_density_of_conduction_states_at_300_K_per_cm3": 9.9e+18, "conduction_bottom_at": "Γ", "distance_to_the_next_conduction_band_eV": 1.42, "hole_mass_mₑ": 11, "hole_masses_by_direction_mₑ": {"in the ab plane": 11, "along c": 13}, "hole_density_of_states_mass_mₑ": 24, "effective_density_of_valence_states_at_300_K_per_cm3": 3e+21, "valence_top_at": "Γ", "distance_to_the_next_valence_band_eV": 0.0}, "ground_state": {"method": "r²SCAN", "program": "dft", "energy_above_hull_meV_per_atom": 56, "magnetic_order": "none"}, "notes_on_the_results": {"notes": ["Two bands meet at the valence top, to within 5 meV.", "The remaining notes are on the crystal's structure and ground state.", "The crystal lies 56 meV per atom above another structure of this formula, one from the Materials Project in space group Pbcn."]}, "run_times": {"this_property": ["r²SCAN single point with band energies, 2 runs (12 atoms, 4×4×4 k-mesh): 8 s (bands at 1 k-point) and 18 s (bands at 44 k-points) on 4 vCPUs (Intel Xeon).", "r²SCAN single point with band energies, 4 runs (12 atoms, 4×4×4 k-mesh): from 8 s (bands at 320 k-points) to 19 s (bands at 266 k-points) on 16 vCPUs, summing to 51 s.", "BoltzTraP2, band interpolation and Boltzmann transport (12 atoms, 9 bands, 556 irreducible k-points): 8 s on 4 vCPUs (AMD EPYC).", "Together these used 16 vCPU-minutes."]}}